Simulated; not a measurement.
{"formula": "Ca4Mg3Al", "space_group": "P4/mmm", "property": "Bader charges", "method": {"name": "r²SCAN, with Bader's analysis of the density", "program": "our DFT code", "known_error": "In our tests on over 100 crystals, our DFT code's and VASP's mean charges of an element differed by 0.01 e in the median, and by about 0.3 e at most, in perchlorates, where our DFT code's match a calculation with all the electrons."}, "notes": ["Sites are numbered by element in the order of the structure's list, and are given only where an element's atoms differ by 0.05 e or more.", "A Bader charge is not an oxidation state: in a salt it's usually smaller, and in an alloy it also counts how the atoms share the space.", "Our own script averages the atoms' charges, and gives any maximum of the density on a bond between two like atoms of a non-metal or metalloid to those atoms.", "Electrons between the atoms, as in an electride, count as an atom's unless the density has a maximum there."], "structure": {"cell": {"a": 3.879, "c": 15.807}, "sites": [["Ca", "2g", 0, 0, 0.129], ["Ca", "2g", 0, 0, 0.3882], ["Mg", "1c", 0.5, 0.5, 0], ["Mg", "2h", 0.5, 0.5, 0.2587], ["Al", "1d", 0.5, 0.5, 0.5]], "relaxed_in": "r²SCAN", "starting_structure": "a calculated one from the Alexandria database"}, "values": {"mean_charges_e": {"Ca": 1.22, "Mg": -1.06, "Al": -1.7}, "charges_of_unlike_sites_e": {"Mg1": -1.21, "Mg2": -0.99}, "mean_basin_volumes_Å3": {"Ca": 17.5, "Mg": 41.6, "Al": 43.2}}, "ground_state": {"method": "r²SCAN", "program": "our DFT code", "energy_above_hull_meV_per_atom": 43, "magnetic_order": "none"}, "run_times": {"this_property": ["Our DFT code, r²SCAN single point with Bader charges (8 atoms, 392 k-points): 18 s on 4 vCPUs (AMD EPYC)."]}}